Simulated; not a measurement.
{"material": "TiNi₂Ga on AlP(001)", "family": "metallic compounds on III–V and II–VI semiconductors", "design": {"semiconductor": "AlP", "face": "(001)", "contact": "TiNi2Ga"}, "name": "TiNi₂Ga on AlP(001)", "semiconductor": "AlP", "semiconductor_face": "(001)", "contact": "TiNi2Ga", "contact_structure": "relaxed from COD 1522461", "contact_space_group": "Fm-3m", "spin": "none, so any magnetic order is left out", "terminating_element": null, "segregated_element": null, "method": "Periodic cells of alternating semiconductor and contact, each with two interfaces and its own orientation of the contact, which takes the strain. The learned potential PET-MAD chose each cell's endings and arrangement. Our DFT code then relaxed all but the semiconductor's middle in r²SCAN (PAW, 480 eV). A barrier joins r²SCAN's Fermi level to the bulk's HSE06 band edges through the electrostatic potential in that middle, with spin–orbit coupling in the valence edge. It and the interface energy are means of the cell's two interfaces. The interface energy is against the bulk semiconductor and the strained contact, whose strain energy is the learned potential's, at the chemical potentials given, which are in the middle of any range that is left free, and against the pure element for any added atoms. That with no reservoir has each cell at the potentials that favour it least, of those that the two crystals allow. A relaxation has settled once its forces are under 0.12 eV/Å and the next step promises under 0.03 eV, or once they are under 0.35 eV/Å and two steps have gained under 0.03 eV.", "check_against_measurements": {"summary": "This method failed its comparison with measurements on such contacts. Against 47 published barriers of cleanly laid contacts on III–V crystals, nearly all pure metals and two on an antimony-covered face, it was 0.30 eV off (root mean square), and 0.19 eV too low on average. The difference between two contacts on one crystal was 0.22 eV off, which is worse than the 0.17 eV of predicting none, though the difference between two semiconductors under one metal did beat that. These compounds, the ordered alloys and interface energies are unchecked. So these values are this method's, and aren't known to be a real contact's.", "properties": {}}, "notes": ["with one cell, the barrier is that of the arrangement found, and another search could give a different one", "every interface is clean and at 0 K; the search lets the outer 3 to 4 Å of each crystal mix, which for a reactive metal can take up most or all of the contact, as that may be only 11 Å thick", "the search is short and can miss the lowest arrangement, and the barriers have no image lowering or band bending", "the k-mesh is shifted to leave out the zone's centre, so states at a band's very edge aren't sampled; a negative barrier means that the Fermi level lies in the band, and its size is rough", "VASP supplied the band edges' small steps from the k-mesh to the true extrema, and the spin–orbit shift"], "caution": "Some of these results are doubtful; see the notes after them.", "electron_barrier_eV": 0.44, "hole_barrier_eV": 1.82, "hse06_band_gap_eV": 2.26, "interface_energy_J_per_m2": 0.36, "interface_energy_with_no_reservoir_J_per_m2": 1.36, "values_are": "means over the cells", "cells_without_a_result": 0, "barrier_standard_error_eV": 0.14, "barrier_standard_error_is": "from the 0.14 eV by which such a contact's cells usually scatter", "chemical_potentials_against_the_elements_eV": {"Al": -0.75, "P": -0.75, "Ti": -0.75, "Ni": -0.37, "Ga": -0.75}, "cells": [{"contact_face": "(100)", "contact_strains_percent": [-6.2, -6.2], "area_angstrom2": 59.9, "formula": "Al32Ga16Ni40P36Ti18", "electron_barrier_eV": 0.44, "hole_barrier_eV": 1.82, "interface_energy_J_per_m2": 0.36, "k_mesh": [4, 4, 1], "largest_force_eV_per_angstrom": 0.116, "relaxation_settled": true, "thickest_mixed_layer_angstrom": 0.0, "contact_atoms": 74, "contact_atoms_over_3.6_angstrom_from_the_semiconductors": 48, "structure_from_the_learned_potential": {"lattice_angstrom": [[7.738, 0.0, 0.0], [0.0, 7.738, 0.0], [-1.93, -1.931, 37.463]], "species": ["Ni", "Ni", "Ni", "Ni", "Ni", "Ni", "Ni", "Ni", "Ga", "Ga", "Ga", "Ga", "Ti", "Ti", "Ti", "Ti", "Ni", "Ni", "Ni", "Ni", "Ni", "Ni", "Ni", "Ni", "Ti", "P", "P", "P", "P", "Al", "Al", "Al", "Al", "P", "P", "P", "P", "Al", "Al", "Al", "Al", "P", "P", "P", "P", "Al", "Al", "Al", "Al", "P", "P", "P", "P", "Al", "Al", "Al", "Al", "P", "P", "P", "P", "Al", "Al", "Al", "Al", "P", "P", "P", "P", "Al", "Al", "Al", "Al", "P", "P", "P", "P", "Al", "Al", "Al", "Al", "P", "P", "P", "P", "Al", "Al", "Al", "Al", "P", "P", "P", "P", "Ti", "Ni", "Ni", "Ni", "Ni", "Ni", "Ni", "Ni", "Ni", "Ti", "Ti", "Ti", "Ti", "Ga", "Ga", "Ga", "Ga", "Ni", "Ni", "Ni", "Ni", "Ni", "Ni", "Ni", "Ni", "Ti", "Ti", "Ti", "Ti", "Ga", "Ga", "Ga", "Ga", "Ni", "Ni", "Ni", "Ni", "Ni", "Ni", "Ni", "Ni", "Ti", "Ti", "Ti", "Ti", "Ga", "Ga", "Ga", "Ga"], "cartesian_positions_angstrom": [[1.935, 1.981, -14.878], [1.926, 5.752, -14.888], [7.68, 7.74, -14.863], [3.93, 7.748, -14.871], [3.888, 3.86, -14.766], [7.722, 3.865, -14.759], [5.812, 5.794, -14.76], [5.807, 1.94, -14.753], [1.937, 7.735, -13.495], [1.938, 3.869, -13.285], [5.803, 7.733, -13.245], [5.802, 3.87, -13.207], [3.77, 5.892, -13.07], [0.101, 5.892, -13.065], [3.772, 1.844, -13.066], [0.098, 1.845, -13.066], [7.568, 3.868, -11.513], [4.041, 3.867, -11.51], [5.803, 2.065, -11.496], [5.802, 5.67, -11.498], [1.935, 5.116, -11.22], [1.934, 2.617, -11.22], [4.493, 7.736, -11.206], [7.111, 7.737, -11.203], [1.932, 7.737, -10.938], [3.815, 5.838, -10.364], [0.053, 5.837, -10.362], [0.053, 1.897, -10.362], [3.815, 1.896, -10.361], [5.804, 5.802, -8.959], [5.805, 1.94, -8.958], [1.936, 2.031, -8.799], [1.935, 5.705, -8.801], [1.937, 7.737, -7.56], [5.804, 7.74, -7.578], [5.803, 3.871, -7.574], [1.934, 3.869, -7.385], [3.926, 3.87, -6.122], [3.892, 0.001, -6.168], [-0.059, 3.87, -6.121], [-0.021, 0.0, -6.169], [3.869, 5.804, -4.788], [3.869, 1.935, -4.788], [0.0, 5.804, -4.788], [0.0, 1.935, -4.788], [5.804, 1.935, -3.42], [5.804, 5.804, -3.42], [1.935, 1.935, -3.42], [1.935, 5.804, -3.42], [5.804, 3.869, -2.052], [5.804, 0.0, -2.052], [1.935, 3.869, -2.052], [1.935, 0.0, -2.052], [0.0, 0.0, -0.684], [0.0, 3.869, -0.684], [3.869, 0.0, -0.684], [3.869, 3.869, -0.684], [0.0, 1.935, 0.684], [0.0, 5.804, 0.684], [3.869, 1.935, 0.684], [3.869, 5.804, 0.684], [1.935, 5.804, 2.052], [1.935, 1.935, 2.052], [5.804, 5.804, 2.052], [5.804, 1.935, 2.052], [1.935, 0.0, 3.42], [1.935, 3.869, 3.42], [5.804, 0.0, 3.42], [5.804, 3.869, 3.42], [3.869, 3.869, 4.788], [3.869, 0.0, 4.788], [7.738, 3.869, 4.788], [7.738, 0.0, 4.788], [3.883, 5.796, 6.169], [3.883, 1.942, 6.169], [7.723, 5.796, 6.169], [7.723, 1.942, 6.169], [1.934, 1.994, 7.49], [1.934, 5.744, 7.492], [5.803, 1.959, 7.558], [5.803, 5.778, 7.558], [1.936, 7.739, 8.757], [5.806, 7.738, 8.941], [5.803, 3.868, 8.967], [1.934, 3.868, 8.95], [3.773, 7.735, 10.177], [0.101, 7.737, 10.178], [7.747, 3.866, 10.34], [3.86, 3.864, 10.341], [3.907, 5.854, 11.744], [7.705, 5.854, 11.744], [3.907, 1.877, 11.748], [7.705, 1.879, 11.747], [5.805, 7.736, 12.33], [5.806, 2.559, 12.581], [5.807, 5.177, 12.584], [3.182, 7.735, 12.593], [0.688, 7.736, 12.599], [0.135, 3.868, 12.884], [3.742, 3.867, 12.884], [1.937, 5.631, 12.895], [1.937, 2.104, 12.897], [3.967, 5.908, 14.447], [3.967, 1.831, 14.453], [7.651, 1.832, 14.451], [7.65, 5.907, 14.449], [1.941, 3.868, 14.589], [5.806, 3.868, 14.624], [1.94, 0.002, 14.665], [5.807, 7.74, 14.892], [3.866, 3.875, 16.139], [0.013, 3.872, 16.134], [1.934, 1.953, 16.147], [1.938, 5.786, 16.141], [5.82, 2.001, 16.255], [5.812, 5.738, 16.248], [3.819, 7.729, 16.273], [0.06, -0.001, 16.267], [5.814, 3.875, 17.826], [5.813, -0.004, 17.803], [1.935, 3.874, 17.771], [1.934, -0.004, 17.828], [3.86, 5.784, 17.812], [3.859, 1.954, 17.782], [0.021, 5.785, 17.817], [0.022, 1.953, 17.815], [0.023, 3.872, 19.453], [0.003, -0.0, 19.42], [3.861, 3.857, 19.425], [3.878, 0.016, 19.393], [5.81, 5.806, 19.423], [5.794, 1.934, 19.397], [1.941, 5.786, 19.45], [1.955, 1.952, 19.424], [3.879, 1.931, 21.074], [3.879, 5.811, 21.023], [0.0, 1.93, 21.021], [-0.0, 5.812, 21.04], [1.959, 3.855, 21.066], [1.958, 0.016, 21.028], [5.792, 3.856, 21.032], [5.792, 0.016, 21.028]]}, "structure_relaxed_in_r2scan": {"lattice_angstrom": [[7.738, 0.0, 0.0], [0.0, 7.738, 0.0], [-1.931, -1.934, 37.525]], "species": ["Ni", "Ni", "Ni", "Ni", "Ni", "Ni", "Ni", "Ni", "Ga", "Ga", "Ga", "Ga", "Ti", "Ti", "Ti", "Ti", "Ni", "Ni", "Ni", "Ni", "Ni", "Ni", "Ni", "Ni", "Ti", "P", "P", "P", "P", "Al", "Al", "Al", "Al", "P", "P", "P", "P", "Al", "Al", "Al", "Al", "P", "P", "P", "P", "Al", "Al", "Al", "Al", "P", "P", "P", "P", "Al", "Al", "Al", "Al", "P", "P", "P", "P", "Al", "Al", "Al", "Al", "P", "P", "P", "P", "Al", "Al", "Al", "Al", "P", "P", "P", "P", "Al", "Al", "Al", "Al", "P", "P", "P", "P", "Al", "Al", "Al", "Al", "P", "P", "P", "P", "Ti", "Ni", "Ni", "Ni", "Ni", "Ni", "Ni", "Ni", "Ni", "Ti", "Ti", "Ti", "Ti", "Ga", "Ga", "Ga", "Ga", "Ni", "Ni", "Ni", "Ni", "Ni", "Ni", "Ni", "Ni", "Ti", "Ti", "Ti", "Ti", "Ga", "Ga", "Ga", "Ga", "Ni", "Ni", "Ni", "Ni", "Ni", "Ni", "Ni", "Ni", "Ti", "Ti", "Ti", "Ti", "Ga", "Ga", "Ga", "Ga"], "cartesian_positions_angstrom": [[1.942, 2.016, -14.911], [1.913, 5.72, -14.914], [7.658, 7.733, -14.906], [3.956, 7.759, -14.912], [3.875, 3.86, -14.779], [7.732, 3.867, -14.772], [5.813, 5.806, -14.797], [5.807, 1.932, -14.795], [1.938, 7.737, -13.558], [1.937, 3.87, -13.252], [5.804, 7.737, -13.239], [5.802, 3.871, -13.25], [3.775, 5.911, -13.07], [0.097, 5.911, -13.062], [3.777, 1.828, -13.063], [0.095, 1.827, -13.072], [7.618, 3.868, -11.63], [3.994, 3.869, -11.623], [5.805, 2.078, -11.513], [5.803, 5.662, -11.514], [1.935, 5.148, -11.152], [1.935, 2.587, -11.152], [4.506, 7.739, -11.155], [7.103, 7.739, -11.155], [1.936, 7.738, -11.02], [3.838, 5.825, -10.371], [0.03, 5.823, -10.371], [0.03, 1.916, -10.373], [3.84, 1.916, -10.369], [5.804, 5.811, -8.964], [5.806, 1.932, -8.962], [1.935, 2.048, -8.81], [1.935, 5.69, -8.81], [1.934, 7.739, -7.583], [5.804, 7.74, -7.564], [5.804, 3.872, -7.578], [1.935, 3.869, -7.379], [3.929, 3.869, -6.133], [3.882, 0.0, -6.185], [-0.059, 3.87, -6.133], [-0.013, 0.0, -6.184], [3.869, 5.804, -4.788], [3.869, 1.935, -4.788], [0.0, 5.804, -4.788], [0.0, 1.935, -4.788], [5.804, 1.935, -3.42], [5.804, 5.804, -3.42], [1.935, 1.935, -3.42], [1.935, 5.804, -3.42], [5.804, 3.869, -2.052], [5.804, 0.0, -2.052], [1.935, 3.869, -2.052], [1.935, 0.0, -2.052], [0.0, 0.0, -0.684], [0.0, 3.869, -0.684], [3.869, 0.0, -0.684], [3.869, 3.869, -0.684], [0.0, 1.935, 0.684], [0.0, 5.804, 0.684], [3.869, 1.935, 0.684], [3.869, 5.804, 0.684], [1.935, 5.804, 2.052], [1.935, 1.935, 2.052], [5.804, 5.804, 2.052], [5.804, 1.935, 2.052], [1.935, 0.0, 3.42], [1.935, 3.869, 3.42], [5.804, 0.0, 3.42], [5.804, 3.869, 3.42], [3.869, 3.869, 4.788], [3.869, 0.0, 4.788], [7.738, 3.869, 4.788], [7.738, 0.0, 4.788], [3.887, 5.798, 6.158], [3.888, 1.94, 6.158], [7.722, 5.798, 6.158], [7.721, 1.94, 6.158], [1.935, 1.995, 7.489], [1.935, 5.743, 7.489], [5.804, 1.948, 7.568], [5.804, 5.789, 7.568], [1.936, 7.738, 8.739], [5.806, 7.737, 8.96], [5.805, 3.868, 8.946], [1.935, 3.869, 8.94], [3.752, 7.737, 10.179], [0.121, 7.738, 10.179], [7.74, 3.869, 10.333], [3.869, 3.867, 10.333], [3.89, 5.832, 11.739], [7.726, 5.832, 11.742], [3.892, 1.904, 11.74], [7.726, 1.905, 11.74], [5.806, 7.739, 12.388], [5.809, 2.569, 12.522], [5.808, 5.17, 12.522], [3.218, 7.738, 12.519], [0.656, 7.738, 12.521], [0.146, 3.87, 12.886], [3.732, 3.868, 12.885], [1.938, 5.682, 13.0], [1.939, 2.055, 12.999], [3.983, 5.901, 14.429], [3.983, 1.838, 14.437], [7.635, 1.84, 14.43], [7.635, 5.899, 14.438], [1.941, 3.867, 14.618], [5.806, 3.868, 14.604], [1.941, 0.001, 14.619], [5.807, 7.741, 14.926], [3.877, 3.877, 16.161], [0.001, 3.872, 16.158], [1.931, 1.94, 16.142], [1.937, 5.797, 16.136], [5.828, 2.021, 16.277], [5.802, 5.722, 16.272], [3.79, 7.716, 16.28], [0.086, 0.006, 16.277], [5.809, 3.873, 17.863], [5.809, -0.002, 17.798], [1.939, 3.872, 17.77], [1.938, -0.002, 17.861], [3.855, 5.787, 17.834], [3.856, 1.949, 17.777], [0.022, 5.79, 17.817], [0.024, 1.952, 17.834], [0.035, 3.882, 19.465], [-0.007, -0.011, 19.442], [3.846, 3.842, 19.443], [3.886, 0.03, 19.42], [5.82, 5.816, 19.442], [5.781, 1.925, 19.415], [1.929, 5.775, 19.47], [1.966, 1.963, 19.443], [3.877, 1.935, 21.115], [3.878, 5.805, 21.025], [0.003, 1.934, 21.028], [0.003, 5.805, 21.088], [1.953, 3.853, 21.11], [1.956, 0.02, 21.051], [5.792, 3.852, 21.051], [5.795, 0.017, 21.068]]}}], "notes_on_the_results": {"notes": ["in cell 1 the two interfaces together are rich in the semiconductor's anions, as the search could choose among a face's endings and add atoms; a real contact with fewer to draw on could have another barrier", "the search could add or remove atoms at the chemical potentials given, as if from a reservoir, and the interface energy includes what that gained; had the two crystals been their only source, with pure elements left over, the same cells would give 1.36 J/m², or less if those elements reacted in turn"]}, "run_times": ["structure search with the learned potential PET-MAD, 5 runs (142 to 216 atoms): 749 to 958 s each on 16 vCPUs (AMD EPYC).", "r²SCAN relaxation in our DFT code (142 atoms): 190 s on 16 vCPUs (AMD EPYC).", "r²SCAN single point in our DFT code (142 atoms): 1,610 s on 16 vCPUs (Intel Xeon)."]}